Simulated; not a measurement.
{"formula": "InAl2N3", "space_group": "Cc", "property": "Pockels effect", "method": {"name": "r²SCAN perturbation theory for χ⁽²⁾, the Raman tensors, the Born charges and the vibrations at Γ, in a clamped cell at 0 K and at low optical frequency", "program": "The DFT code for χ⁽²⁾, the Raman tensors and the refractive indices for the vibrations, the Born charges and the clamped permittivity for the crystal's structure, with our own scripts for combining those by Veithen, Gonze and Ghosez's formula", "known_error": "In our tests on ten bulk crystals with gaps over 1.5 eV in r²SCAN, a main entry was typically 16% from the measured one and 0.6 to 1.3 times it, but three or four times off against films of AlN and GaN, and other entries were rougher."}, "notes": ["r is in Voigt's notation, with x along a, y along b and z normal to both. Symmetry gives the entries that aren't listed, and all change sign in the inverted crystal.", "Each largest value is over all polarisations of the light and directions of the field. The field's sense, which isn't given, is the one that makes r positive, and its parts' signs follow that.", "A field E changes the refractive index n by −n³rE/2.", "The electrons' and the ions' parts are given for the six largest entries only.", "The remaining notes are on the crystal's structure and ground state.", "The gap in r²SCAN is typically 20 to 30% too narrow, by our tests."], "structure": {"cell": {"a": 5.59, "b": 9.73, "c": 5.554, "beta": 108.9}, "sites": [["In", "4a", 0, 0.0875, 0], ["Al", "4a", 0.0003, 0.4175, 0.9971], ["Al", "4a", 0.4979, 0.2444, 0.9965], ["N", "4a", 0.3524, 0.3987, 0.0962], ["N", "4a", 0.3589, 0.2309, 0.6312], ["N", "4a", 0.407, 0.0811, 0.1343]], "relaxed_in": "r²SCAN", "starting_structure": "a calculated one from the Alexandria database"}, "values": {"largest_r_pm_per_V": 1.12, "largest_n3r_pm_per_V": 12.9, "largest_n3r_over_the_permittivity_along_the_field_pm_per_V": 1.37, "of_the_largest_r": {"light_polarised": "at θ = 1° from z and φ = 0° from x", "field": "at θ = 3° from z and φ = 0° from x", "electrons_part_pm_per_V": 0.2, "ions_part_pm_per_V": 0.91, "clamped_permittivity_along_the_field": 9.41, "vibrations_that_give_most": [{"frequency_cm-1": 634, "part_pm_per_V": 0.48, "kinetic_energy": "78% on N and 22% on Al"}, {"frequency_cm-1": 534, "part_pm_per_V": 0.27, "kinetic_energy": "91% on N"}, {"frequency_cm-1": 590, "part_pm_per_V": 0.22, "kinetic_energy": "77% on N and 22% on Al"}]}, "r_pm_per_V": {"r33": -1.12, "r11": 0.51, "r62": -0.45, "r21": -0.45, "r23": 0.27, "r13": 0.26, "r42": 0.2, "r51": 0.19, "r31": -0.07, "r53": -0.02}, "electrons_parts_pm_per_V": {"r33": -0.2, "r11": -0.18, "r62": 0.21, "r21": 0.21, "r23": -0.22, "r13": -0.23}, "ions_parts_pm_per_V": {"r33": -0.91, "r11": 0.69, "r62": -0.67, "r21": -0.67, "r23": 0.49, "r13": 0.49}, "refractive_indices_for_light_polarised": {"at θ = 33° from z and φ = 180° from x": 2.252, "along b": 2.267, "at θ = 57° from z and φ = 0° from x": 2.279}}, "ground_state": {"method": "r²SCAN", "program": "dft", "energy_above_hull_meV_per_atom": 50, "magnetic_order": "none"}, "notes_on_the_results": {"notes": ["The electrons' response keeps r²SCAN's own gap, which is about 2.5 eV on its k-mesh, though a mesh can miss the band edges. The cell is clamped, as above its acoustic resonances, so the part that a piezoelectric strain adds is left out.", "The product n³r is largest for about the same light and field as r.", "The ratio of n³r to the clamped permittivity along the field is largest for about the same light and field as r.", "The structure was relaxed with older ones. The vibrations and the Born charges have the older ones too.", "The remaining notes are on the crystal's structure and ground state.", "Another structure of this formula, one from the Materials Project in space group Cmc2_1, lies 42 meV per atom below the crystal."]}, "run_times": {"this_property": ["r²SCAN DFPT Γ-point phonons, permittivity and Born charges with their ground state (12 atoms, 5×5×5 k-mesh, further k-points of its own for the field's response): 32 s on 16 vCPUs (AMD EPYC).", "r²SCAN DFPT Raman tensors and χ⁽²⁾ with their ground state (12 atoms, 4×4×4 k-mesh, further k-points of its own for the field's response): 5.1 min on 16 vCPUs (Intel Xeon).", "Together these used 90 vCPU-minutes."]}}